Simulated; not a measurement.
{"formula": "NbP4O12", "space_group": "C2/c", "property": "band gap", "method": {"name": "HSE06, without phonons or spin–orbit coupling", "program": "dft", "known_error": "In our one test on a magnet of a 4d or 5d metal HSE06's gap was about 2 eV wider than the measured one, and in 44 magnetic insulators of 3d metals it missed by 0.7 eV on average."}, "notes": ["An atomic sphere holds only a third to three quarters of a 4d or 5d ion's spin.", "Coordinates of k are in the reciprocal axes of the conventional cell.", "The remaining notes are on the crystal's structure and ground state.", "r²SCAN can choose the wrong magnetic order, or give one to a crystal that really has none."], "caution": "The crystal's structure or ground state is in some doubt; see the notes after the results.", "structure": {"cell": {"a": 12.142, "b": 8.369, "c": 10.355, "beta": 121.42}, "sites": [["Nb", "4e", 0, 0.0547, 0.25], ["P", "8f", -0.0004, 0.2638, 0.9729], ["P", "8f", 0.2009, 0.4844, 0.1871], ["O", "8f", 0.0249, 0.2327, 0.4017], ["O", "8f", 0.0281, 0.1245, 0.9058], ["O", "8f", 0.1177, 0.3847, 0.0329], ["O", "8f", 0.1133, 0.3615, 0.6603], ["O", "8f", 0.1856, 0.0431, 0.3251], ["O", "8f", 0.2293, 0.4024, 0.3247]], "relaxed_in": "r²SCAN", "starting_structure": "a calculated one from the Alexandria database"}, "values": {"band_gap_eV": 2.37, "gap_type": "indirect, but nearly direct", "valence_top_at": "zone-boundary point k = (0, 0, 0.5)", "conduction_bottom_at": "zone-boundary point k = (1, 0, 0)", "least_direct_gap_eV": 2.39, "least_direct_gap_at": "zone-boundary point k = (1, 0, 0)", "sizes_of_the_largest_moments_within_atomic_spheres_μB": {"Nb": 0.48}}, "ground_state": {"method": "r²SCAN", "program": "dft", "energy_above_hull_meV_per_atom": 16, "band_gap_eV": 0.96, "magnetic_order": "antiferromagnetic", "kind_of_order_is_decided_in_this_method": false}, "notes_on_the_results": {"notes": ["The remaining notes are on the crystal's structure and ground state.", "Learned potentials relaxed some other structures of this formula and put them higher, and DFT didn't calculate them, so one may still be lower.", "The magnetic order is undecided, since the lowest states are too close to rank with confidence.", "The gap depends on the order: in r²SCAN and on the same k-points, another state, with a net moment of 1.0 μB per formula unit, has a gap that is 0.20 eV narrower."]}, "run_times": {"this_property": ["HSE06 single point with band energies (34 atoms, 18 k-points, bands at 4 k-points, spin-polarised): 2.1 min on 16 vCPUs (AMD EPYC)."]}}